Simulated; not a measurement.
{"material": "amorphous SiO₂/largely crystalline HfO₂ with an oxide layer of 75% Li and 25% Ga", "family": "dipole layers between amorphous silica and largely crystalline hafnia", "design": {"dopant": "Li", "codopant": "Ga", "share": 25}, "added_cations_1e14_per_cm2": {"Ga": 1.81, "Li": 5.44}, "method": "Learned potentials made this structure. NEP89 quenched the two films, and PET-MAD relaxed them, and then, with every mass set to 25 u, melted the middle of the stack at 5000 K, held it at 3200 K for 4.5 ps, cooled it to 1400 K in 9 ps and then to 100 K, and relaxed it. r²SCAN at 500 eV (PAW, Γ point, dipole correction) then relaxed it for up to 12 steps, towards 0.12 eV/Å. Atoms tagged 0 stayed where the potentials put them, and those tagged 2 moved as one body. The undoped stacks' and crystalline oxides' values were calculated beforehand in the DFT code, with the same PAW files. A threshold shift is the vacuum step of a blank, which is the same stack with a layer of HfO₂, less this stack's.", "check_against_measurements": "This method missed its check: for six elements, differences between mean shifts were 0.32 V off, where 0.25 was allowed and predicting no change gives 0.44. That supports a large change's direction, and not its size. The other quantities are unchecked. No measured shift was compared for Ga. No measured shift was compared for Li.", "limits": "There is no silicon channel, gate metal or fixed charge, and the layer was put at the interface by hand. The potentials have no explicit long-range electrostatics. PET-MAD's energies favour large dipoles more than r²SCAN's do, so it probably exaggerates differences between layers. The slab's free faces can set its gap. The melt's height is fixed by an assumed volume for each oxide, which the added thickness mostly repeats.", "note": "This is one small glass. Its step scatters from glass to glass by 0.6 to 1.2 V, depending on the layer, so only the mean of many is a prediction. A state's shares are as the DFT code divides it among the atoms, and another division would give other shares.", "zero_of_the_shifts": "The blank only adds HfO₂ to HfO₂, which should shift nothing, yet its vacuum step lies 0.26 ± 0.05 V from that of the stack with no layer, for an unknown cause. So the zero of these shifts is unsure by about that much, and those from the blank were mostly more negative than the measured ones.", "threshold_shift_of_all_cells_V": {"mean": -0.715, "standard_error": 0.075, "cells": 126, "mean_from_the_stack_with_no_layer": -0.449}, "r2SCAN": {"vacuum_step_hafnia_less_silica_eV": -0.541, "slab_gap_eV": 4.276, "highest_filled_state_shares": {"Si": 0.0, "O": 0.93, "Hf": 0.05, "Li": 0.01, "Ga": 0.0}, "lowest_empty_state_shares": {"Si": 0.01, "O": 0.51, "Hf": 0.44, "Li": 0.02, "Ga": 0.01}, "threshold_shift_V": -0.999, "largest_force_left_eV_per_angstrom": 0.11, "dopants": {"Ga": {"effective_coordination_number": 4.2, "oxygen_bond_angstrom": 1.866, "share_of_its_oxygens_on_Si": 0.22, "share_of_its_oxygens_on_Hf": 0.89}, "Li": {"effective_coordination_number": 3.04, "oxygen_bond_angstrom": 1.933, "share_of_its_oxygens_on_Si": 0.53, "share_of_its_oxygens_on_Hf": 0.63}}, "Si_O_Si_bridges": 43, "oxygens_on_one_Si": 10, "O_O_bonds": 0}, "structure_from_the_learned_potentials": {"cell_angstrom": [10.5, 10.5, 28.0], "elements": "Si O Si O O O O Si Si Si O Si Si O O O O O Si O O O Si Si O O Si O O Si Si O Si O O O O O Si O O Si O O O O O Si Si O O O O Si Si O O O O O O Si Si O O O O Si O Si O O O Hf Hf O Hf Hf O Hf Hf O O O O O O O O O Hf Hf Hf O O O O O O O Hf Hf Hf Hf O O O O Hf O O O Hf O O Hf O O O O O Hf O O O O O Hf O O O O Hf O Hf Hf Hf Hf O O O O O Hf O Li O O O Ga Li Li O Li Ga O Li Li", "tags": "11111001000011011001110101010110000100111000010100101100000111001011101122211121121121111122211112121112121211111212221211212212111211111211122111111111111111", "positions_angstrom": [[7.397, 6.971, 10.028], [0.843, 8.212, 10.553], [1.452, 4.205, 10.659], [3.364, 1.229, 12.622], [7.188, 0.402, 9.904], [4.228, 0.771, 6.181], [3.615, 0.023, 8.536], [10.474, 6.875, 10.225], [8.544, 1.323, 6.297], [1.654, 8.799, 6.802], [7.317, 7.693, 6.278], [6.32, 3.353, 6.333], [7.734, 5.519, 12.646], [6.986, 3.105, 10.493], [10.498, 6.438, 8.722], [6.897, 6.127, 11.341], [6.719, 4.228, 12.979], [3.289, 8.769, 6.632], [4.272, 9.977, 7.151], [6.571, 8.363, 10.262], [2.115, 9.222, 14.352], [7.029, 1.05, 15.684], [1.027, 1.058, 6.013], [5.744, 3.081, 9.405], [3.034, 5.487, 8.198], [4.644, 2.132, 10.206], [7.544, 6.204, 6.921], [8.937, 7.259, 10.488], [8.376, 9.32, 8.162], [4.578, 1.269, 11.604], [7.083, 2.847, 12.114], [3.107, 3.1, 7.307], [0.102, 6.146, 7.143], [7.594, 2.522, 5.749], [7.888, 10.376, 5.881], [7.561, 9.065, 15.038], [9.104, 5.886, 6.614], [1.35, 9.315, 8.343], [0.836, 8.618, 13.561], [9.666, 10.4, 10.207], [0.816, 5.711, 10.934], [2.081, 4.222, 7.843], [1.308, 1.248, 7.618], [0.946, 4.78, 6.835], [2.177, 1.953, 5.234], [0.858, 3.198, 11.699], [8.712, 1.345, 7.942], [6.569, 9.832, 10.966], [7.343, 9.203, 6.882], [6.665, 4.953, 6.341], [5.88, 1.78, 12.562], [1.139, 9.95, 5.754], [5.016, 10.232, 11.21], [3.86, 5.466, 9.67], [8.544, 0.18, 9.066], [5.803, 9.532, 7.273], [6.145, 2.661, 7.812], [0.892, 7.412, 6.493], [7.179, 6.339, 8.5], [7.853, 6.653, 13.853], [1.244, 3.693, 9.133], [0.541, 9.786, 10.821], [2.012, 0.276, 8.73], [4.918, 3.121, 5.496], [3.041, 4.517, 10.768], [10.025, 1.533, 5.652], [1.672, 0.341, 10.312], [8.508, 7.796, 14.845], [5.193, 4.593, 9.327], [3.613, 2.255, 6.007], [4.003, 6.861, 10.401], [7.363, 9.947, 12.368], [1.983, 9.642, 20.917], [8.989, 7.971, 22.047], [0.25, 5.534, 20.439], [0.109, 6.048, 18.421], [8.961, 2.66, 19.878], [10.152, 3.27, 13.3], [8.998, 4.544, 20.944], [10.241, 4.779, 16.366], [5.457, 7.875, 18.316], [7.24, 6.726, 22.175], [3.942, 1.052, 19.61], [7.254, 1.0, 19.617], [5.487, 1.578, 21.621], [4.472, 10.287, 15.298], [7.366, 8.774, 18.523], [1.337, 6.282, 16.248], [0.25, 3.557, 19.513], [3.438, 2.123, 15.701], [3.73, 0.243, 21.454], [7.231, 0.242, 21.466], [5.486, 7.979, 22.04], [5.661, 2.052, 17.743], [3.744, 3.65, 19.386], [1.364, 7.185, 13.057], [0.714, 1.716, 13.97], [3.742, 9.165, 22.757], [8.698, 7.059, 16.328], [8.99, 1.574, 21.637], [0.219, 1.144, 17.507], [4.037, 0.949, 17.31], [4.212, 8.097, 15.199], [3.75, 5.537, 20.437], [3.811, 6.362, 18.552], [1.988, 1.578, 21.619], [6.936, 6.299, 18.516], [1.978, 7.072, 20.24], [6.255, 10.256, 14.167], [3.162, 8.358, 16.961], [6.209, 4.465, 15.894], [5.701, 7.28, 16.372], [2.033, 2.648, 19.905], [5.5, 4.551, 20.934], [8.462, 4.6, 17.254], [0.229, 0.24, 21.464], [5.48, 7.071, 20.235], [3.739, 6.724, 22.178], [9.142, 4.888, 12.352], [0.235, 9.16, 22.766], [1.417, 0.33, 16.198], [7.309, 0.198, 17.727], [7.229, 9.164, 22.766], [5.317, 9.881, 17.79], [1.999, 4.548, 20.936], [0.24, 6.72, 22.184], [7.228, 3.603, 19.487], [7.254, 5.535, 20.437], [9.224, 9.997, 17.43], [8.483, 2.183, 12.546], [2.207, 1.766, 18.075], [5.488, 9.644, 20.905], [2.42, 0.915, 14.464], [0.646, 8.616, 18.134], [7.514, 2.998, 16.29], [9.244, 7.999, 18.249], [5.47, 2.64, 19.839], [1.986, 7.974, 22.046], [8.958, 3.524, 15.035], [8.687, 1.974, 17.75], [0.139, 1.052, 19.581], [8.992, 7.068, 20.239], [8.983, 9.638, 20.92], [1.961, 7.121, 18.053], [0.339, 9.748, 12.439], [5.032, 4.829, 14.527], [10.004, 8.332, 14.459], [3.663, 6.259, 14.485], [5.277, 8.57, 13.575], [7.052, 5.844, 16.757], [2.385, 6.946, 11.42], [1.418, 9.087, 16.32], [0.498, 3.108, 16.834], [5.13, 7.576, 11.719], [1.868, 6.027, 14.45], [0.699, 4.652, 14.428], [9.022, 0.381, 12.446], [2.34, 3.15, 16.736]]}, "structure_after_r2SCAN": {"cell_angstrom": [10.5, 10.5, 28.0], "elements": "Si O Si O O O O Si Si Si O Si Si O O O O O Si O O O Si Si O O Si O O Si Si O Si O O O O O Si O O Si O O O O O Si Si O O O O Si Si O O O O O O Si Si O O O O Si O Si O O O Hf Hf O Hf Hf O Hf Hf O O O O O O O O O Hf Hf Hf O O O O O O O Hf Hf Hf Hf O O O O Hf O O O Hf O O Hf O O O O O Hf O O O O O Hf O O O O Hf O Hf Hf Hf Hf O O O O O Hf O Li O O O Ga Li Li O Li Ga O Li Li", "tags": "11111001000011011001110101010110000100111000010100101100000111001011101122211121121121111122211112121112121211111212221211212212111211111211122111111111111111", "positions_angstrom": [[7.377, 6.974, 10.013], [0.825, 8.211, 10.524], [1.446, 4.194, 10.643], [3.262, 1.197, 12.504], [7.166, 0.4, 9.863], [4.228, 0.771, 6.181], [3.615, 0.023, 8.536], [10.456, 6.863, 10.227], [8.544, 1.323, 6.297], [1.654, 8.799, 6.802], [7.317, 7.693, 6.278], [6.32, 3.353, 6.333], [7.657, 5.47, 12.563], [6.942, 3.082, 10.449], [10.498, 6.438, 8.722], [6.823, 6.126, 11.29], [6.634, 4.192, 12.898], [3.289, 8.769, 6.632], [4.272, 9.977, 7.151], [6.544, 8.362, 10.2], [2.021, 9.15, 14.249], [6.895, 1.009, 15.515], [1.027, 1.058, 6.013], [5.707, 3.084, 9.376], [3.034, 5.487, 8.198], [4.581, 2.138, 10.135], [7.544, 6.204, 6.921], [8.916, 7.249, 10.49], [8.376, 9.32, 8.162], [4.5, 1.26, 11.52], [7.011, 2.806, 12.058], [3.107, 3.1, 7.307], [0.102, 6.146, 7.143], [7.594, 2.522, 5.749], [7.888, 10.376, 5.881], [7.4, 9.015, 14.95], [9.104, 5.886, 6.614], [1.35, 9.315, 8.343], [0.705, 8.574, 13.497], [9.662, 10.413, 10.184], [0.813, 5.696, 10.91], [2.081, 4.222, 7.843], [1.308, 1.248, 7.618], [0.946, 4.78, 6.835], [2.177, 1.953, 5.234], [0.834, 3.177, 11.654], [8.712, 1.345, 7.942], [6.522, 9.826, 10.902], [7.343, 9.203, 6.882], [6.665, 4.953, 6.341], [5.789, 1.757, 12.495], [1.139, 9.95, 5.754], [4.969, 10.234, 11.127], [3.85, 5.468, 9.666], [8.544, 0.18, 9.066], [5.803, 9.532, 7.273], [6.145, 2.661, 7.812], [0.892, 7.412, 6.493], [7.179, 6.339, 8.5], [7.783, 6.605, 13.758], [1.248, 3.678, 9.117], [0.52, 9.782, 10.793], [2.012, 0.276, 8.73], [4.918, 3.121, 5.496], [3.035, 4.508, 10.756], [10.025, 1.533, 5.652], [1.663, 0.333, 10.306], [8.374, 7.771, 14.756], [5.177, 4.601, 9.301], [3.613, 2.255, 6.007], [3.986, 6.864, 10.39], [7.303, 9.918, 12.308], [1.81, 9.587, 20.737], [8.816, 7.915, 21.867], [0.077, 5.479, 20.259], [-0.054, 6.002, 18.243], [8.786, 2.611, 19.703], [10.05, 3.213, 13.193], [8.825, 4.489, 20.765], [10.082, 4.748, 16.232], [5.304, 7.825, 18.151], [7.066, 6.67, 21.995], [3.775, 0.987, 19.425], [7.087, 0.949, 19.442], [5.314, 1.523, 21.442], [4.323, 10.248, 15.147], [7.204, 8.724, 18.362], [1.205, 6.229, 16.096], [0.076, 3.512, 19.331], [3.274, 2.074, 15.542], [3.557, 0.188, 21.274], [7.058, 0.187, 21.286], [5.313, 7.924, 21.861], [5.504, 1.999, 17.566], [3.57, 3.59, 19.213], [1.187, 7.145, 12.968], [0.562, 1.625, 13.818], [3.568, 9.11, 22.577], [8.562, 7.018, 16.221], [8.816, 1.519, 21.458], [0.054, 1.106, 17.338], [3.881, 0.895, 17.159], [4.065, 8.054, 15.042], [3.577, 5.482, 20.258], [3.647, 6.298, 18.378], [1.815, 1.523, 21.44], [6.753, 6.237, 18.349], [1.805, 7.016, 20.061], [6.119, 10.223, 14.046], [3.022, 8.319, 16.815], [6.04, 4.414, 15.735], [5.554, 7.227, 16.209], [1.854, 2.602, 19.736], [5.327, 4.496, 20.754], [8.295, 4.547, 17.108], [0.056, 0.185, 21.284], [5.307, 7.016, 20.055], [3.566, 6.668, 21.998], [9.044, 4.825, 12.2], [0.062, 9.105, 22.586], [1.246, 0.289, 16.032], [7.149, 0.143, 17.557], [7.056, 9.108, 22.586], [5.166, 9.825, 17.608], [1.826, 4.493, 20.756], [0.067, 6.664, 22.004], [7.054, 3.548, 19.316], [7.081, 5.48, 20.257], [9.067, 9.95, 17.288], [8.394, 2.112, 12.47], [2.033, 1.725, 17.906], [5.315, 9.588, 20.725], [2.288, 0.853, 14.321], [0.509, 8.58, 17.976], [7.357, 2.957, 16.127], [9.094, 7.974, 18.106], [5.302, 2.59, 19.669], [1.812, 7.919, 21.866], [8.804, 3.503, 14.881], [8.523, 1.929, 17.574], [-0.033, 1.005, 19.409], [8.819, 7.012, 20.059], [8.81, 9.583, 20.74], [1.809, 7.075, 17.885], [0.258, 9.733, 12.396], [4.855, 4.776, 14.379], [9.862, 8.34, 14.382], [3.523, 6.231, 14.296], [5.166, 8.514, 13.44], [6.887, 5.782, 16.599], [2.367, 6.98, 11.403], [1.311, 9.062, 16.206], [0.33, 3.07, 16.665], [5.142, 7.485, 11.729], [1.733, 5.97, 14.321], [0.564, 4.604, 14.301], [8.98, 0.322, 12.495], [2.168, 3.09, 16.572]]}, "run_times": ["melt and quench of 2 cells with the learned potential PET-MAD, 64 runs (158 atoms): 2,067 to 6,569 s each on 4 vCPUs (AMD EPYC, Intel Xeon).", "r²SCAN relaxation, 126 runs (158 atoms): 96 to 869 s each on 16 vCPUs (AMD EPYC, Intel Xeon).", "HSE06 single point, 4 runs (158 atoms): 362 to 880 s each on 16 vCPUs (AMD EPYC, Intel Xeon)."]}